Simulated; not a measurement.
{"formula": "Y3Rh3In2Sn", "space_group": "Amm2", "property": "orbital make-up of the electronic states", "method": {"name": "r²SCAN, with Löwdin's projections of the states", "program": "our DFT code", "known_error": "In our tests on 61 crystals, our DFT code and VASP agreed within 0.05 eV on a centre and 1 point on a share nine times in ten, but another choice of orbitals often changes a share by 10 to 60% of itself, and typically moves a centre by 0.1 eV, or by 0.3 for an early metal's d and 0.7 for a metal's p."}, "notes": ["Our DFT code projects the states on free atoms' orbitals, made orthogonal by Löwdin's method, and our own script averages over energy, so counts and shares are approximate.", "A shell's centre is the mean energy of the middle 80% of its filled states, over all its element's atoms, and its marks are the means around their 10% and 90% points. Its count includes its share of the bonds, so a formally empty shell has one too.", "Energies are from the Fermi level, and states are counted down to −12 eV, or −17 for Y 4d, In 5s, In 5p, Sn 5s and Sn 5p. A shell may have gaps between its marks, so its centre is a mean and needn't be a level. Weight in a distant band can pull a mark far out, and the centre too.", "Densities of states are of both spins, and are converged to about 5%, except beside narrow peaks and in dips. Those at the Fermi level are averaged over about 0.1 eV, so beside a steep edge they take in its tail.", "The rest of the states lies in shells that aren't named, such as most elements' outer s, or in no orbital, as between the atoms. Most metals' empty p shells aren't projected on, so their neighbours' counts and shares take in part of that weight.", "The d shell of Y is wide enough to take in part of the neighbours' states, so its weight in the filled states and at the Fermi level can be too high.", "These states are calculated without spin–orbit coupling, which would split In 5p and Sn 5p."], "structure": {"cell": {"a": 3.895, "b": 13, "c": 7.497}, "sites": [["Y", "2a", 0, 0, 0], ["Y", "4d", 0, 0.2029, 0.3863], ["Rh", "2a", 0, 0, 0.5854], ["Rh", "4e", 0.5, 0.1644, 0.0948], ["In", "4e", 0.5, 0.1287, 0.7203], ["Sn", "2b", 0.5, 0, 0.3362]], "relaxed_in": "r²SCAN", "starting_structure": "a calculated one from the Open Quantum Materials Database"}, "values": {"filled_shells": {"Y 4d": {"electrons_per_atom": 2.0, "centre_eV": -2.36, "lower_mark_eV": -5.5, "upper_mark_eV": -0.4}, "Rh 4d": {"electrons_per_atom": 8.5, "centre_eV": -2.28, "lower_mark_eV": -3.5, "upper_mark_eV": -1.2}, "In 5s": {"electrons_per_atom": 1.1, "centre_eV": -5.96, "lower_mark_eV": -7.5, "upper_mark_eV": -2.1}, "In 5p": {"electrons_per_atom": 2.1, "centre_eV": -2.54, "lower_mark_eV": -5.3, "upper_mark_eV": -0.4}, "Sn 5s": {"electrons_per_atom": 1.3, "centre_eV": -8.0, "lower_mark_eV": -9.1, "upper_mark_eV": -3.9}, "Sn 5p": {"electrons_per_atom": 2.7, "centre_eV": -3.02, "lower_mark_eV": -5.1, "upper_mark_eV": -0.5}}, "states_at_the_fermi_level_per_eV_per_atom": 0.61, "mean_states_per_eV_per_atom_in_ranges_from_the_fermi_level": {"−1.5 to 0 eV": 0.62, "−0.3 to 0 eV": 0.53, "0 to 0.3 eV": 0.8, "0 to 1.5 eV": 0.47}, "shares_at_the_fermi_level_percent": {"Y 4d": 36, "Rh 4d": 23, "In 5p": 20, "Sn 5p": 10, "In 5s": 1, "Sn 5s": 1, "the rest": 8}, "states_at_the_fermi_level_per_eV_per_atom_of_its_element": {"Y 4d": 0.66, "Rh 4d": 0.42, "In 5s": 0.028, "In 5p": 0.56, "Sn 5s": 0.029, "Sn 5p": 0.56}}, "ground_state": {"method": "r²SCAN", "program": "our DFT code", "energy_above_hull_meV_per_atom": 7, "magnetic_order": "none"}, "notes_on_the_results": {"notes": ["Within 1.5 eV of the Fermi level the density of states, per eV and atom and averaged over about 0.1 eV, is highest (0.87) at −1.45 eV. Within 1.5 eV of the Fermi level it is lowest (0.23) at +1.30 eV."]}, "run_times": {"this_property": ["Our DFT code, r²SCAN single point with density of states (9 atoms, 324 k-points, 1,700-point k-mesh for the density of states): 49 s on 16 vCPUs (AMD EPYC)."]}}